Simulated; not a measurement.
{"title": "On HfF₄(100) with one added HfF₄ unit, one Hf atom takes 4 Br in exchange for the surface's halide", "sort": "ligand exchange", "process": "A model of a step in thermal atomic layer etching. Materials and reagents are varied systematically, so this pair needn't be a known or workable etch.", "surface": "HfF₄(100) with one added HfF₄ unit. The reacting atom is the added Hf. As prepared it has 6 F as neighbours, of which 2 F are terminal. But the starting surface here is a rebuilt form that a search found, 0.09 eV below the prepared one in r²SCAN+rVV10, in which the Hf atom has 6 F as neighbours.", "notation": "Each energy is that of its equation's right side less the left, so it's negative where energy is released. What isn't in square brackets is a gas.", "series": [{"series": "On fluorides and fluorinated surfaces, a metal atom takes 4 Br in exchange for the surface's halide", "what_changes": "the surface", "here": "HfF₄(100) with one added HfF₄ unit"}, {"series": "On surfaces of HfF₄, a metal atom takes 4 Br in exchange for the surface's halide", "what_changes": "the face or the site", "here": "HfF₄(100) with one added HfF₄ unit"}, {"series": "On HfF₄(100) with one added HfF₄ unit, one Hf atom takes 4 of an anionic ligand in exchange for the surface's halide", "what_changes": "the ligand", "here": "Br"}, {"series": "On HfF₄(100) with one added HfF₄ unit, one Hf atom takes one Br after another", "what_changes": "their number", "here": 4}, {"series": "On fluorides and fluorinated surfaces, a metal atom takes as many Br as its valence", "what_changes": "the surface", "here": "HfF₄(100) with one added HfF₄ unit"}], "method": {"slab": "The slab was cut from the crystal, at r²SCAN+rVV10's lattice, as a stoichiometric and nonpolar one whose ending the learned potential PET-MAD chose. Both its sides were relaxed in r²SCAN+rVV10 before its lowest atoms were held. One formula unit was then put on top, in the lowest place that the potential found, as a model of a rough surface. A search with that potential then led to a lower form of its top, which DFT confirmed and relaxed. For this record DFT relaxed all but the 54 held atoms of the slab's 165 (Hf₃₃F₁₃₂), in a periodic cell of 12.51 by 12.51 Å at 104° (1.52 nm²) that is 35 Å high.", "dft": "Plane-wave PAW DFT in our DFT code, with a cutoff of 570 eV (around which the plane waves fade out), the Γ point alone, Gaussian smearing of 0.02 eV and a dipole correction. Each gas is one molecule in a box, at the same cutoff. Structures were converged on r²SCAN+rVV10's own forces, to 0.03 eV/Å unless a doubt says otherwise, by our optimiser, in which a learned potential only chooses the next point. Each energy is then a single point with a search for lower electronic states, magnetic ones included. The values in HSE06-D3(BJ), rev-vdW-DF2, RPBE and ωB97M-V are such single points on r²SCAN+rVV10's structures, and not those methods' own minima or saddles. RPBE has no dispersion term, so can put a state that dispersion binds, as it does a large adsorbed molecule, far too high.", "search": "Each changed surface was searched with the potential PET-MAD-S 1.6, learned from r²SCAN without spin, with D3(BJ) added, in 432 to 480 relaxations from random starts, short hot dynamics, ligands placed anew and hops of anions. Only forms in which every ligand is whole and bonded to the reacting atom, and no other metal atom has moved by over 1.6 Å, were counted. Those counts include a deeper search, from new starts and with more moves of anions, for the surface with 3 Br on its Hf atom and 3 F fewer, the surface with 4 Br on its Hf atom and 4 F fewer and the surface without its Hf atom and 4 F. The vacancy was also searched without the limit on moves, which gained 0.1 eV at most. More starts were then made from these states' forms and their relatives' (with other ligands, or more or fewer, on this slab or a like one), and most were first relaxed and ranked with a second learned potential. Such a start led DFT to the given form of [the starting surface] and [the surface with 4 Br on its Hf atom and 4 F fewer]. This record's counts and times leave out that ranking, and the starts that weren't kept. Molecules' shapes and spins were searched with the learned potential OrbMol-v2. DFT relaxed the lowest one or few of each, and its own lowest is given. A lower form may exist.", "crystal": "The bulk crystal is HfF₄ in the space group C2/c, relaxed in r²SCAN+rVV10, with a 3×3×4 mesh of k-points."}, "known_errors": ["This sort missed our check against the temperatures at which chlorosilanes and TiCl₄ begin to etch fluoride powders, which tests only an order. Over 17 cases, the energy of an atom's whole removal from one flat face in r²SCAN+rVV10 put 28 of 38 like pairs (74%) in the measured order, where the mark was 75% and chance gives 50%. Those cases rest on seven slabs, and no other ligand or sort of surface was tested.", "A search with twice the effort and another seed led DFT to a form of one of the changed surfaces over 0.1 eV lower in 11 of 46 repeated cases (by up to 1.33 eV). Those repeats were made without any deeper search. On halides, slabs with 1.5 to 2.1 times the atoms changed 12 cases' energies by 0.076 eV on average (2.1% of their mean size), and by at most 0.22. VASP, on the same structures and where it found the same total moments, changed 26 cases' energies by 0.035 eV on average (1.3% of their mean size), and by at most 0.18. A finer k-mesh changed 24 cases' energies by 0.007 eV on average (0.2% of their mean size), and by at most 0.08.", "With two or more ligands on the atom, one search alone can miss a far lower form. ", "Molecules and crystals passed our check of the changes between like cases, against measured or tabulated enthalpies, which include the vibrations that these energies lack. r²SCAN+rVV10's mean errors, with their shares of the enthalpies' mean size, were 0.17 eV (5%) for 19 sublimations of halides, 0.10 eV (9%) for 13 gaseous dimers and adducts, 0.31 eV (33%) for 9 gas reactions that each exchange two to four F for Cl (half of it from InF₃ alone) and 0.33 eV (35%) for 4 reactions that form gaseous acetylacetonates. In the first two groups its values mostly lie above the enthalpies. On r²SCAN+rVV10's structures the four shares were 4, 8, 50 and 52% in HSE06-D3(BJ); 11, 10, 39 and 46% in rev-vdW-DF2; 43, 42, 41 and 53% in RPBE; 4, 5, 35 and 24% in ωB97M-V.", "Energies are electronic ones, extrapolated to no smearing, with no zero-point, thermal or entropy terms and no spin–orbit coupling. They hold for this slab and coverage, and the slab's size wasn't varied for this case.", "These are differences between minima. No barrier was calculated, nor any decomposition of the ligands, and each gas is the one written molecule, though some would condense or form larger ones."], "values": [{"quantity": "energy to take up the last ligand from its acid", "definition": "[the surface with 3 Br on its Hf atom and 3 F fewer] + HBr → [the surface with 4 Br on its Hf atom and 4 F fewer] + HF", "eV": {"r²SCAN+rVV10": 0.42, "HSE06-D3(BJ)": 0.24, "rev-vdW-DF2": 0.37, "RPBE": 0.47, "ωB97M-V": 0.35}, "agreement": "The 4 methods with dispersion agree on the sign, and span 0.18 eV, or 43% of r²SCAN+rVV10's value. RPBE, without dispersion, has the same sign as r²SCAN+rVV10."}, {"quantity": "energy for the atom to leave with its ligands", "definition": "[the surface with 4 Br on its Hf atom and 4 F fewer] → [the surface without its Hf atom and 4 F] + HfBr₄", "eV": {"r²SCAN+rVV10": 1.61, "HSE06-D3(BJ)": 1.48, "rev-vdW-DF2": 1.04, "RPBE": -0.78, "ωB97M-V": 1.77}, "agreement": "The 4 methods with dispersion agree on the sign, and span 0.73 eV, or 45% of r²SCAN+rVV10's value. RPBE, without dispersion, has the opposite sign to r²SCAN+rVV10."}, {"quantity": "energy for the atom to leave as its plain halide", "definition": "[the starting surface] → [the surface without its Hf atom and 4 F] + HfF₄", "eV": {"r²SCAN+rVV10": 2.21, "HSE06-D3(BJ)": 1.61, "rev-vdW-DF2": 1.27, "RPBE": -0.78, "ωB97M-V": 2.27}, "agreement": "The 4 methods with dispersion agree on the sign, and span 1.00 eV, or 45% of r²SCAN+rVV10's value. RPBE, without dispersion, has the opposite sign to r²SCAN+rVV10."}, {"quantity": "energy of the whole removal from this site", "definition": "[the starting surface] + 4 HBr → [the surface without its Hf atom and 4 F] + HfBr₄ + 4 HF", "eV": {"r²SCAN+rVV10": 2.97, "HSE06-D3(BJ)": 2.02, "rev-vdW-DF2": 2.14, "RPBE": 0.15, "ωB97M-V": 3.04}, "agreement": "The 4 methods with dispersion agree on the sign, and span 1.02 eV, or 34% of r²SCAN+rVV10's value. RPBE, without dispersion, has the same sign as r²SCAN+rVV10."}, {"quantity": "energy of the whole removal from the bulk crystal", "definition": "[one Hf atom's share of the bulk crystal] + 4 HBr → HfBr₄ + 4 HF", "eV": {"r²SCAN+rVV10": 3.48, "HSE06-D3(BJ)": 2.79, "rev-vdW-DF2": 2.85, "RPBE": 1.42, "ωB97M-V": 3.54}, "agreement": "The 4 methods with dispersion agree on the sign, and span 0.75 eV, or 22% of r²SCAN+rVV10's value. RPBE, without dispersion, has the same sign as r²SCAN+rVV10."}, {"quantity": "energy to take up the last ligand from another reagent", "definition": "[the surface with 3 Br on its Hf atom and 3 F fewer] + SiBr₄ → [the surface with 4 Br on its Hf atom and 4 F fewer] + SiFBr₃", "eV": {"r²SCAN+rVV10": -0.13, "HSE06-D3(BJ)": -0.16, "rev-vdW-DF2": -0.11, "RPBE": 0.01, "ωB97M-V": -0.18}, "agreement": "The 4 methods with dispersion agree on the sign, and span 0.07 eV, or 54% of r²SCAN+rVV10's value."}, {"quantity": "energy of the whole removal from this site by that reagent", "definition": "[the starting surface] + 4 SiBr₄ → [the surface without its Hf atom and 4 F] + HfBr₄ + 4 SiFBr₃", "eV": {"r²SCAN+rVV10": 0.77, "HSE06-D3(BJ)": 0.4, "rev-vdW-DF2": 0.22, "RPBE": -1.68, "ωB97M-V": 0.9}, "agreement": "The 4 methods with dispersion agree on the sign, and span 0.68 eV, or 88% of r²SCAN+rVV10's value. RPBE, without dispersion, has the opposite sign to r²SCAN+rVV10."}], "notes": ["HSE06-D3(BJ), rev-vdW-DF2 and above all RPBE put the prepared surface below the rebuilt one, which shifts their values wherever only one side is rebuilt.", "With 4 Br, 1 of the surface's own F has gone to a new site, and that state's energy includes this, on which the methods can differ much.", "With 4 Br, a ligand is mainly bonded to a neighbouring Hf atom."], "states": {"about": "All of these are r²SCAN+rVV10's, unless a key names another method. An atom's number is its place in the cell, and a bonded neighbour is any atom within about 1.3 times the sum of the covalent radii. A slab's gap and edges are those of the whole thin slab at its k-points, surface states and underside included, so they aren't the material's own. Where a molecule has no bound empty level, its LUMO is a state of its box. The dipole is the whole cell's, and is positive where its positive end is on top. Numbers differ from state to state. Positions are those of the reacting atom, its ligands and their bonded neighbours, or of the atoms around a vacancy, with the vacuum along +z.", "each": [{"state": "the starting surface", "formula": "Hf₃₃F₁₃₂", "other_starts_relaxed_by_dft_lie_higher_by_eV": [0.09], "bonded_neighbours_Å": {"Hf161": "F165 1.88, F150 1.98, F163 2.03, F162 2.05, F144 2.06, F164 2.07"}, "bonds_that_tie_it_to_the_surface_Å": {"Hf161": [1.98, 2.03, 2.05, 2.06, 2.07]}, "bader_charges_e": {"Hf161": 2.91}, "gap_eV": {"r²SCAN+rVV10": 5.83, "HSE06-D3(BJ)": 7.43}, "band_edges_from_the_vacuum_eV": {"r²SCAN+rVV10": {"highest_filled": -10.15, "lowest_empty": -4.32}, "HSE06-D3(BJ)": {"highest_filled": -11.32, "lowest_empty": -3.89}}, "dipole_e_Å": 0.37, "positions_Å": "F144 2.66 -0.51 17.29; F150 2.11 -2.61 18.68; Hf161 2.89 -0.89 19.29; F162 3.44 1.08 19.09; F163 0.98 -0.21 19.30; F164 4.79 -1.47 18.71; F165 3.14 -1.11 21.14"}, {"state": "the surface with 3 Br on its Hf atom and 3 F fewer", "formula": "Hf₃₃Br₃F₁₂₉", "other_starts_relaxed_by_dft_lie_higher_by_eV": [0.17, 0.18, 0.18], "bonded_neighbours_Å": {"Hf160": "F161 2.04, F149 2.07, F143 2.18, Br164 2.45, Br165 2.48, Br163 2.74"}, "bonds_that_tie_it_to_the_surface_Å": {"Hf160": [2.04, 2.07, 2.18]}, "ligands'_bonds_to_metal_atoms_Å": ["Br: Br163–Hf29 2.69, Br163–Hf160 2.74", "Br: Br164–Hf160 2.45", "Br: Br165–Hf160 2.48"], "rise_from_its_starting_place_Å": 0.61, "bader_charges_e": {"Hf160": 2.56, "Br163": -0.58, "Br164": -0.53, "Br165": -0.56, "sum over the ligands": -1.66}, "gap_eV": {"r²SCAN+rVV10": 3.0, "HSE06-D3(BJ)": 3.94}, "dipole_e_Å": 0.03}, {"state": "the surface with 4 Br on its Hf atom and 4 F fewer", "formula": "Hf₃₃Br₄F₁₂₈", "other_starts_relaxed_by_dft_lie_higher_by_eV": [0.15, 0.17, 0.17, 0.24, 0.32, 0.41], "bonded_neighbours_Å": {"Hf159": "F160 2.04, F148 2.08, Br165 2.44, Br162 2.47, Br164 2.67, Br163 2.99"}, "bonds_that_tie_it_to_the_surface_Å": {"Hf159": [2.04, 2.08]}, "ligands'_bonds_to_metal_atoms_Å": ["Br: Br162–Hf159 2.47", "Br: Br163–Hf21 2.59, Br163–Hf159 2.99", "Br: Br164–Hf32 2.81, Br164–Hf159 2.67", "Br: Br165–Hf159 2.44"], "rise_from_its_starting_place_Å": 0.94, "bader_charges_e": {"Hf159": 2.47, "Br162": -0.56, "Br163": -0.61, "Br164": -0.57, "Br165": -0.49, "sum over the ligands": -2.23}, "gap_eV": {"r²SCAN+rVV10": 3.52, "HSE06-D3(BJ)": 4.47}, "band_edges_from_the_vacuum_eV": {"r²SCAN+rVV10": {"highest_filled": -7.95, "lowest_empty": -4.42}, "HSE06-D3(BJ)": {"highest_filled": -8.45, "lowest_empty": -3.99}}, "dipole_e_Å": 0.3, "positions_Å": "Hf21 -1.90 -3.39 17.80; Hf32 2.17 -4.05 17.01; F148 1.79 -2.30 18.16; Hf159 1.66 -2.13 20.23; F160 0.54 -0.55 19.58; Br162 1.19 -2.31 22.65; Br163 -0.87 -3.72 20.16; Br164 2.64 -4.56 19.73; Br165 3.75 -0.87 20.36"}, {"state": "HBr", "formula": "HBr", "bonded_neighbours_Å": {"H1": "Br2 1.42"}, "bader_charges_e": {"H1": 0.13, "Br2": -0.13}}, {"state": "HF", "formula": "HF", "bonded_neighbours_Å": {"H1": "F2 0.92"}, "bader_charges_e": {"H1": 0.72, "F2": -0.72}}, {"state": "the surface without its Hf atom and 4 F", "formula": "Hf₃₂F₁₂₈", "other_starts_relaxed_by_dft_lie_higher_by_eV": [0.29], "bonded_neighbours_Å": {"F144": "Hf24 1.88", "F149": "Hf32 1.87", "F160": "Hf29 1.87", "Hf24": "F144 1.88, F145 1.91, F123 2.11, F118 2.12, F132 2.16, F117 2.19, F133 2.23", "Hf25": "F143 1.87, F133 2.01, F119 2.02, F110 2.02, F124 2.04, F116 2.11", "Hf32": "F149 1.87, F111 2.06, F138 2.06, F135 2.07, F115 2.09, F140 2.13, F137 2.18", "Hf27": "8 F at 2.06 to 2.13"}, "gap_eV": {"r²SCAN+rVV10": 6.04, "HSE06-D3(BJ)": 7.61}, "dipole_e_Å": 0.0, "positions_Å": "Hf24 2.93 2.69 17.87; Hf25 -0.49 0.46 17.83; Hf27 2.47 -0.37 15.09; Hf32 2.19 -4.04 16.97; F144 3.65 1.93 19.43; F149 2.15 -3.84 18.83; F160 5.85 -2.02 18.85"}, {"state": "HfBr₄", "formula": "HfBr₄", "bonded_neighbours_Å": {"Hf1": "Br3 2.45, Br4 2.45, Br2 2.45, Br5 2.45"}, "bader_charges_e": {"Hf1": 2.22, "Br2": -0.56, "Br3": -0.56, "Br4": -0.56, "Br5": -0.56}, "homo_lumo_gap_eV": {"r²SCAN+rVV10": 5.02, "HSE06-D3(BJ)": 5.81}, "positions_Å": "Hf1 8.43 7.69 7.68; Br2 9.73 6.19 6.25; Br3 6.28 6.65 8.22; Br4 9.66 8.13 9.74; Br5 8.03 9.80 6.50"}, {"state": "HfF₄", "formula": "HfF₄", "bonded_neighbours_Å": {"Hf1": "F5 1.89, F2 1.89, F4 1.89, F3 1.89"}, "bader_charges_e": {"Hf1": 2.78, "F5": -0.69}}, {"state": "SiBr₄", "formula": "SiBr₄", "bonded_neighbours_Å": {"Si1": "Br4 2.19, Br3 2.19, Br5 2.19, Br2 2.19"}, "bader_charges_e": {"Si1": 2.72, "Br5": -0.68}}, {"state": "SiFBr₃", "formula": "SiBr₃F", "bonded_neighbours_Å": {"Si1": "F2 1.58, Br3 2.18, Br4 2.18, Br5 2.18"}, "bader_charges_e": {"Si1": 2.94, "F2": -0.86, "Br5": -0.69}}]}, "run_times": ["r²SCAN+rVV10 relaxation in our DFT code, with the learned potential PET-MAD choosing the steps, 17 runs (160 to 165 atoms): 87 to 271 s each on 16 vCPUs (AMD EPYC, AMD EPYC 9755, Intel Xeon).", "r²SCAN+rVV10 single point in our DFT code, with a search for lower electronic states, 17 runs (160 to 165 atoms): 221 to 711 s each on 16 vCPUs (AMD EPYC, AMD EPYC 9755, Intel Xeon).", "search for low forms with the learned potential PET-MAD and D3(BJ), 11 runs (160 to 165 atoms): 1,735 to 6,063 s each on 16 vCPUs (AMD EPYC, Intel Xeon).", "search for low forms with the learned potential PET-MAD and D3(BJ) (165 atoms): 3,298 s on 32 vCPUs (AMD EPYC).", "rev-vdW-DF2 single point in our DFT code, with a search for lower electronic states, 5 runs (160 to 165 atoms): 113 to 230 s each on 16 vCPUs (AMD EPYC, AMD EPYC 9755, Intel Xeon).", "RPBE single point in our DFT code, with a search for lower electronic states, 5 runs (160 to 165 atoms): 76 to 244 s each on 16 vCPUs (AMD EPYC, AMD EPYC 9755).", "HSE06-D3(BJ) single point in our DFT code, with a search for lower electronic states, 3 runs (165 atoms): 26 to 31 s each on one H100.", "ωB97M-V single point in our DFT code, with a search for lower electronic states, 3 runs (165 atoms): 86 to 104 s each on one H100.", "search for a molecule's low forms with the learned potential OrbMol-v2, 6 runs (2 to 5 atoms): 9 to 16 s each on 8 vCPUs (AMD EPYC, Intel Xeon).", "r²SCAN+rVV10 relaxation of a molecule in our DFT code, with the learned potential OrbMol-v2 choosing the steps, 6 runs (2 to 5 atoms): 12 to 27 s each on 16 vCPUs (AMD EPYC).", "r²SCAN+rVV10 single point of a molecule in our DFT code, with a search for lower electronic states, 6 runs (2 to 5 atoms): 32 to 78 s each on 8 vCPUs (AMD EPYC).", "rev-vdW-DF2 single point of a molecule in our DFT code, with a search for lower electronic states, 6 runs (2 to 5 atoms): 18 to 50 s each on 8 vCPUs (AMD EPYC, Intel Xeon).", "RPBE single point of a molecule in our DFT code, with a search for lower electronic states, 6 runs (2 to 5 atoms): 9 to 20 s each on 8 vCPUs (AMD EPYC, Intel Xeon).", "HSE06-D3(BJ) single point of a molecule in our DFT code, with a search for lower electronic states, 2 runs (2 atoms): 19 to 21 s each on 8 vCPUs (AMD EPYC).", "ωB97M-V single point of a molecule in our DFT code, with a search for lower electronic states, 2 runs (2 atoms): 59 to 66 s each on 8 vCPUs (AMD EPYC).", "HSE06-D3(BJ) single point in our DFT code, with a search for lower electronic states, 2 runs (160 atoms): 26 to 27 s each on one H200.", "ωB97M-V single point in our DFT code, with a search for lower electronic states, 2 runs (160 atoms): 71 to 72 s each on one H200.", "HSE06-D3(BJ) single point of a molecule in our DFT code, with a search for lower electronic states, 4 runs (5 atoms): 8 to 11 s each on one H200.", "ωB97M-V single point of a molecule in our DFT code, with a search for lower electronic states, 2 runs (5 atoms): 15 to 17 s each on one H200.", "ωB97M-V single point of a molecule in our DFT code, with a search for lower electronic states, 2 runs (5 atoms): 17 s each on one H100.", "r²SCAN+rVV10 single point of the bulk crystal in our DFT code, with a search for lower electronic states (30 atoms): 32 s on 16 vCPUs (AMD EPYC).", "rev-vdW-DF2 single point of the bulk crystal in our DFT code, with a search for lower electronic states (30 atoms): 13 s on 16 vCPUs (AMD EPYC).", "RPBE single point of the bulk crystal in our DFT code, with a search for lower electronic states (30 atoms): 12 s on 16 vCPUs (AMD EPYC).", "HSE06-D3(BJ) single point of the bulk crystal in our DFT code, with a search for lower electronic states (30 atoms): 26 s on one H200.", "ωB97M-V single point of the bulk crystal in our DFT code, with a search for lower electronic states (30 atoms): 43 s on one H200."]}